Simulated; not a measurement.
{"material": "Fm-3m Rh(111) on Pbcn W₂C(010)", "family": "joints between two conductors", "design": {"substrate": "W2C", "film": "Rh", "fit": 1}, "method": "One abrupt interface between two stoichiometric slabs in vacuum, at 0 K, with the film strained to the substrate. Indices are on the axes of each space group's standard setting. Each crystal was relaxed beforehand in r²SCAN+rVV10 in VASP. The learned potential PET-MAD ranked its faces and endings, and with D3 chose the arrangement, and but for magnetic metals and some other magnets set the film's thinning and inner displacements and each slab's far face, which DFT holds as they are. r²SCAN+rVV10 in our DFT code (PAW, 480 eV, dipole correction) relaxed up to 6 Å on each side of the interface, and the same atoms of each slab alone, for up to three pairs of endings. The values are those of the pair with the highest work of separation less the cost of its two cuts, which is the potential's less what the bare slabs gain in DFT.", "check_against_measurements": {"summary": "The works were compared with published values for 30 pairs. The 6 pairs of solid elements, whose values rest on estimated surface energies, were 0.27 J/m² off (root mean square), but the 24 of a metal on a carbide, nitride or boride, mostly measured as liquid drops and then raised by 28% (the median by which the solid metals' calculated surface energies exceed their liquids' measured surface tensions), were 1.3 J/m² too high on average, and their differences hardly beat predicting none (1.15 against 1.26 J/m²). The work functions of 41 faces, nearly all of elements, were 0.31 eV off, and 0.11 eV too low on average. Works between other compounds, and the distance, are unchecked. About a fifth of the library was added after this comparison: most of its magnets, ordered alloys and semimetals, every crystal of over 24 atoms, and those with Pr, Nd or a noble gas.", "properties": {"work of separation": {"bar": "missed, with an error in a change of 1.18 J/m², against a bar of 0.45 and 1.44 for predicting no change", "least_change_taken_as_resolved": "1.45 J/m²"}, "contact potential": {"bar": "missed, with an error in a change of 0.41 eV, against a bar of 0.30 and 0.82 for predicting no change", "least_change_taken_as_resolved": "0.45 eV"}}}, "warnings": ["Nothing tests how far the two crystals would react in time, or whether this interface could be grown. Other faces, endings or oxygen contents can give very different values."], "substrate": {"formula": "W2C", "space_group": "Pbcn", "lattice_lengths_A": [4.705, 6.063, 5.194], "face": "(010)", "cells_in_the_ending": 1, "outer_planes_before_relaxing": "W₂C, W₂C at 1.6 Å", "on_the_relaxed_bare_face": "each element's outermost atom lies at a depth of 0.0 Å for C and 0.3 Å for W", "bare_work_function_eV": 4.73}, "film": {"formula": "Rh", "space_group": "Fm-3m", "lattice_lengths_A": [3.795, 3.795, 3.795], "face": "(111)", "cells_in_the_ending": 1, "outer_planes_before_relaxing": "Rh, Rh at 2.2 Å", "note": "The lattice lengths are the unstrained crystal's, and the bare levels the strained film's.", "bare_work_function_eV": 5.25}, "fit": "4 cells of Rh(111) on 1 of W₂C(010), with [1-21] along [100], in 24.4 Å² and 48 atoms; the film is strained by +1.2% and −3.2% in the plane and +0.7% along its normal", "values": {"work_of_separation_J_per_m2": 5.57, "shortest_distance_across_A": 2.06, "contact_potential_eV": 0.51}, "standard_errors": {"work_of_separation_J_per_m2": 0.16, "contact_potential_eV": 0.15, "shortest_distance_across_A": 0.01}, "definitions": {"work_of_separation_J_per_m2": "The energy to part the interface into two relaxed slabs, with the film still strained.", "shortest_distance_across_A": "The shortest distance between an atom of the substrate and one of the film.", "contact_potential_eV": "The film's work function less the substrate's, on the bare faces that join.", "standard_errors": "Rough allowances for tied endings, a field in a slab, charge in r²SCAN's bands or a semimetal's gap on the k-mesh. They aren't statistical, and leave out the method's own error."}, "search": ["the learned potential PET-MAD, with D3's dispersion, relaxed 32 placings of 2 pairs of endings, and has a work of separation of 5.53 J/m² for this one", "W₂C ends, before relaxing and in one cell of its face, in W₂C, W₂C at 1.6 Å"], "other_endings": ["in the same DFT with W₂C ending in W₂C, W₂C at 1.5 Å, which ranks 0.32 J/m² behind: contact potential +0.82 eV and work of separation 5.26 J/m², with a bare work function of 4.43 eV for W₂C and Rh–C nearest across (its joined cell's furthest atom, of W, moved 0.14 Å)", "another pair of endings ties with the first, in this ranking or in the potential's alone, so its values could have come first"], "bonding": "shortest distance across 2.06 Å (Rh–C, the film's atom first); contacts within 1.17 times their covalent radii and 0.7 Å of both atoms' shortest: Rh–C 4.1 per nm² at 2.06 Å, Rh–W 20.5 per nm² at 2.53–3.04 Å", "structure": {"cell_A": [[4.705, 0.0, 0.0], [0.0, 5.194, 0.0], [0.0, 0.0, 38.4]], "symbols": "C W W W W C C W W W W C C W W W W C C W W W W C Rh Rh Rh Rh Rh Rh Rh Rh Rh Rh Rh Rh Rh Rh Rh Rh Rh Rh Rh Rh Rh Rh Rh Rh", "substrate_atoms": 24, "positions_from_the_learned_potential_A": [[2.35, 3.9, 7.33], [1.37, 2.19, 7.62], [3.34, 0.4, 7.62], [1.19, 4.77, 8.97], [3.51, 3.01, 8.97], [4.7, 1.29, 8.96], [4.7, 3.89, 10.48], [3.5, 0.43, 10.49], [1.2, 2.17, 10.49], [3.57, 3.02, 12.0], [1.14, 4.77, 12.0], [2.35, 1.3, 12.03], [2.35, 3.9, 13.49], [1.15, 2.18, 13.51], [3.56, 0.42, 13.51], [1.21, 4.77, 15.03], [3.5, 3.02, 15.04], [4.7, 1.3, 15.03], [4.7, 3.9, 16.56], [3.51, 0.43, 16.53], [1.21, 2.18, 16.5], [3.42, 3.04, 18.0], [1.29, 4.76, 17.98], [2.33, 1.31, 18.06], [0.46, 1.04, 31.07], [1.26, 4.93, 28.91], [4.42, 4.94, 26.74], [0.52, 1.04, 24.55], [1.31, 4.96, 22.35], [4.44, 4.9, 20.02], [0.46, 3.63, 31.07], [1.26, 2.33, 28.91], [4.42, 2.34, 26.74], [0.52, 3.64, 24.55], [1.34, 2.35, 22.38], [4.51, 2.3, 20.18], [2.81, 2.34, 31.07], [3.61, 1.04, 28.91], [2.06, 1.04, 26.74], [2.88, 2.34, 24.54], [3.68, 1.04, 22.34], [2.12, 1.05, 20.08], [2.81, 4.93, 31.07], [3.61, 3.63, 28.91], [2.06, 3.64, 26.74], [2.87, 4.94, 24.52], [3.7, 3.64, 22.36], [2.11, 3.63, 20.19]], "relaxed_positions_A": [[2.35, 3.9, 7.33], [1.37, 2.19, 7.62], [3.34, 0.4, 7.62], [1.19, 4.77, 8.97], [3.51, 3.01, 8.97], [4.7, 1.29, 8.96], [4.7, 3.89, 10.48], [3.5, 0.43, 10.49], [1.2, 2.17, 10.49], [3.57, 3.02, 12.0], [1.14, 4.77, 12.0], [2.35, 1.3, 12.03], [2.35, 3.89, 13.49], [1.15, 2.17, 13.52], [3.54, 0.41, 13.52], [1.19, 4.76, 15.04], [3.49, 3.01, 15.04], [4.69, 1.29, 15.03], [4.69, 3.88, 16.58], [3.51, 0.4, 16.54], [1.18, 2.18, 16.51], [3.4, 3.01, 18.02], [1.27, 4.77, 18.01], [2.32, 1.29, 18.07], [0.52, 1.09, 31.09], [1.31, 4.98, 28.93], [4.47, 4.99, 26.76], [0.58, 1.09, 24.56], [1.38, 5.0, 22.37], [4.49, 4.97, 20.05], [0.52, 3.68, 31.09], [1.31, 2.38, 28.93], [4.47, 2.39, 26.76], [0.58, 3.69, 24.56], [1.4, 2.4, 22.39], [4.57, 2.37, 20.17], [2.87, 2.39, 31.09], [3.67, 1.09, 28.93], [2.12, 1.09, 26.76], [2.93, 2.39, 24.56], [3.75, 1.09, 22.35], [2.19, 1.11, 20.11], [2.87, 4.98, 31.09], [3.67, 3.68, 28.93], [2.12, 3.69, 26.76], [2.93, 4.99, 24.54], [3.76, 3.69, 22.37], [2.17, 3.68, 20.21]], "largest_force_eV_per_A": 0.05}, "run_times": ["structure search with the learned potential PET-MAD and D3 (48 atoms): 110 s on 16 vCPUs (AMD EPYC).", "r²SCAN+rVV10 relaxation of a slab in our DFT code, 5 runs (24 to 48 atoms): 26 to 132 s each on 16 vCPUs (AMD EPYC, Intel Xeon).", "r²SCAN+rVV10 single point of a slab in our DFT code, 5 runs (24 to 48 atoms): 14 to 74 s each on 16 vCPUs (AMD EPYC)."]}